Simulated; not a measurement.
{"formula": "NbO2", "space_group": "I4_1/a", "property": "spin–orbit splittings at the band edges", "method": {"name": "r²SCAN with spin–orbit coupling", "program": "dft", "known_error": "In our tests on 11 semiconductors with no atom heavier than tellurium, r²SCAN's split-off energies were typically 5% under the measured ones (in Carrier and Wei, arXiv:cond-mat/0403409), while its gaps are usually too narrow, and its spin splittings have had only one test against measurement (Sakano et al., arXiv:1205.3005)."}, "notes": ["The bands, and so the gap, were made self-consistent with spin–orbit coupling, with no atom moved.", "The crystal has an inversion, which with time reversal keeps every level twofold, so no band's spins are split.", "Coordinates of k are in the reciprocal axes of the conventional cell.", "The remaining notes are on the crystal's structure and ground state.", "A crystal with this formula and space group has been made, but this one began from another, predicted structure, and needn't have the same arrangement of atoms."], "values": {"r²SCAN_gap_without_the_coupling_eV": 0.51, "r²SCAN_gap_with_the_coupling_eV": 0.5, "valence_top_at": "near k = (0.46, 0, 0.51)", "conduction_bottom_at": "Γ", "valence_spin_splitting_meV": 0, "valence_spin_splitting_coefficient_α_eV_Å": 0, "conduction_spin_splitting_meV": 0, "conduction_spin_splitting_coefficient_α_eV_Å": 0}, "measured": ["Measured on NbO2 (distorted rutile, body-centred tetragonal, I41/a): band gap 0.88 eV (film, resistance versus temperature).", "Measured on NbO2 (distorted rutile (tetragonal), I41/a): band gap 0.76 eV (film, 300 K, spectroscopic ellipsometry and absorption spectroscopy).", "Measured on NbO2 (distorted rutile, body-centred tetragonal, I41/a): band gap 0.85 eV (film, optical absorption)."], "structure": {"origin_choice": 2, "cell": {"a": 9.688, "c": 5.991}, "sites": [["Nb", "16f", 0.0115, 0.0078, 0.2767], ["O", "16f", 0.1027, 0.4012, 0.0078], ["O", "16f", 0.1094, 0.3851, 0.4868]], "relaxed_in": "r²SCAN", "starting_structure": "a calculated one from the Open Quantum Materials Database"}, "ground_state": {"method": "r²SCAN", "program": "dft", "energy_above_hull_meV_per_atom": 0, "magnetic_order": "none"}, "notes_on_the_results": {"notes": ["Without the coupling, neither edge is a threefold level that lies clear of the other bands, so no split-off energy is given.", "The remaining notes are on the crystal's structure and ground state.", "At its size, the gap in r²SCAN is typically 20 to 40% too narrow, by our tests, and can be under half the real one."]}, "run_times": {"this_property": ["r²SCAN+SOC single point with band energies (24 atoms, 48 k-points, with a search for the band edges over many further k-points): 13 s on 16 vCPUs (AMD EPYC)."]}}